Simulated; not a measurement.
{"step": "CH2C(C)O* → CHC(C)O* + H*", "face": "Mo(321)", "about": "Part of a network of reactions for the thermal atomic layer deposition of Mo on itself. The slab was cut from the crystal at rev-vdW-DF2's lattice (a = 3.149 Å), and is 8.2 Å thick, with its lowest 45% of atoms held. It has narrow (110) terraces, between close-packed steps. In rev-vdW-DF2's tests of this slab with Cl, CO and an adatom, a finer k-mesh than the energies' moved an energy of adsorption by up to 0.02 eV (0.9%), a wider cell (where the site was the same) by 0.010 eV (0.5%), and more held layers by 0.007 eV (0.4%), where the percentages are of those energies' mean size.", "method": "Plane-wave PAW DFT in our DFT code. rev-vdW-DF2 made the structures and vibrations, from starts that learned potentials proposed, and r²SCAN+rVV10, optB88-vdW and RPBE are single points on those structures. optB88-vdW is close kin to rev-vdW-DF2, so their agreement shows little, and RPBE has no dispersion, so it binds large fragments too weakly. A star marks what is adsorbed. Each fragment is alone in its cell on a clean face, where a film that grows is crowded and rough. Energies are electronic, with no zero-point energy unless they say so. The slab is Mo66, with its lowest 30 atoms held, in a cell of 1.11 nm² by 25 Å, with a dipole correction. Its k-mesh is 2×2 shifted for structures and 3×3 for energies, which are extrapolated from a Gaussian smearing of 0.2 eV. Each energy had a search for lower electronic states. rev-vdW-DF2's also tested for a magnet, and the other methods have spin only where it found one. Wavenumbers are with the slab held still, so by the reduced mass the stretch of a bond to one of its atoms is too low, by up to about half where that atom is much the lighter. Reactants and products are each at their lowest found, and apart, from runs that aren't among those timed here. Atoms count as bonded within 1.22 times the sum of their covalent radii plus 0.1 Å, and hollows of different stacking aren't told apart.", "search": "The learned potential PET-MAD began 18 scans and 40 guesses with the bonds half made, and refined the lowest, which it also tried at 24 other places. Another learned potential climbed from 32 copies of the lowest tops. DFT tried 2 of the lowest paths, and a lower one may exist. Moves between sites and conformers are taken to be faster than the step. One calculator jumped between all these structures, which is the likely cause of any warning on its trajectory's energy.", "known_errors": ["Against 15 barriers of small molecules on Ru, Rh, Ir and NiAl, derived from measurements (three are those of functionals that match molecular beams, one of them RPBE), the mean absolute error was 0.41 eV (46% of the mean size) in rev-vdW-DF2, 0.50 (55%) in r²SCAN+rVV10, 0.35 (39%) in optB88-vdW and 0.16 (18%) in RPBE. On average rev-vdW-DF2 put the 7 from the gas 0.56 eV (77%) too low, the 5 splittings on the surface 0.29 eV (31%) too low and the 3 recombinations 0.28 eV (22%) too high. In rev-vdW-DF2, 29 differences between them of over 0.2 eV (0.87 on average) were 58% off, and 86% had the right sign. So rev-vdW-DF2 missed our pass mark (0.2 eV and 25%, with differences under 50% off and 85% right in sign). RPBE met it. Trends between faces are barely tested. No measured case had a halogen, a precursor or a large ligand, or was on Mo or a silicide.", "A random 162 steps were searched again on PET-MAD alone, about three times as hard and from another seed. In rev-vdW-DF2 its top was over 0.1 eV lower (about 14% of a typical barrier) in 24, and that much higher in 11. Only 10 of the lower ones were converged saddles that lead to the products, and those were at most 0.5 eV lower.", "As a test of the program alone, VASP made r²SCAN+rVV10 single points on the same structures for 1099 steps of smaller fragments without spin. Its barriers differed from our DFT code's by a mean 0.004 eV (0.6% of their mean size), and by at most 0.03."], "outcome": "The top is a saddle that was converged on DFT's forces, with a negative curvature along its mode. DFT relaxations from its two sides gave the structures before and after it. Those could stop at 0.05 eV/Å, so either may be a shelf and no true minimum.", "top_above_the_reactants_eV": {"rev-vdW-DF2": 0.5, "r²SCAN+rVV10": 0.5, "optB88-vdW": 0.65, "RPBE": 0.69, "range": "0.19 eV, 32% of their mean size (0.15 eV without RPBE)"}, "reaction_energy_eV": {"rev-vdW-DF2": -0.47, "r²SCAN+rVV10": -0.56, "optB88-vdW": -0.39, "RPBE": -0.33, "range": "0.23 eV, 53% of their mean size (0.17 eV without RPBE)", "signs": "agree"}, "rates": {"about": "By transition-state theory, at kT/h over the highest in free energy of the top and the two sides, with no tunnelling, diffusion or count of equivalent paths. Where two fragments meet, a constant is per site, and is to be multiplied by both coverages. The adsorbate's atoms vibrate harmonically on a rigid slab, with imaginary modes and those under 50 cm⁻¹ raised to that, which understates the entropy of what is loosely bound.", "°C": [200, 300, 400], "forward": {"rev-vdW-DF2_zero_point_change_to_the_top_eV": -0.15, "rev-vdW-DF2_prefactor_over_the_top_at_300_°C_per_s": "5.2e+12", "log10_rate_constant_per_s": {"rev-vdW-DF2": [8.8, 9.6, 10.1], "r²SCAN+rVV10": [8.9, 9.6, 10.1], "optB88-vdW": [7.3, 8.3, 9.0], "RPBE": [6.8, 7.9, 8.7], "range": [2.1, 1.7, 1.4], "range_without_RPBE": [1.6, 1.3, 1.1]}}, "backward": {"rev-vdW-DF2_zero_point_change_to_the_top_eV": -0.03, "rev-vdW-DF2_prefactor_over_the_top_at_300_°C_per_s": "7.3e+12", "log10_rate_constant_per_s": {"rev-vdW-DF2": [2.7, 4.5, 5.8], "r²SCAN+rVV10": [1.8, 3.7, 5.1], "optB88-vdW": [2.0, 3.9, 5.3], "RPBE": [2.2, 4.1, 5.4], "range": [0.9, 0.8, 0.7], "range_without_RPBE": [0.9, 0.8, 0.7]}}}, "in_rev-vdW-DF2": {"apart": {"CH2C(C)O*": "C to 3 Mo; C to 2 Mo; C to 1 Mo; O to 2 Mo", "CHC(C)O*": "C to 4 Mo; C to 3 Mo; C to 2 Mo; O to 2 Mo", "H*": "H to 2 Mo"}, "along_the_path": {"before": {"eV_against_the_top_on_the_structures_mesh": -0.4, "parting_C3–H5_Å": 1.14, "bonded": "C to 4 Mo; C to 3 Mo; C to 2 Mo; H to 1 Mo; O to 2 Mo"}, "top": {"eV_against_the_top_on_the_structures_mesh": 0.0, "parting_C3–H5_Å": 1.53, "bonded": "C to 4 Mo; C to 3 Mo; C to 2 Mo; H to 1 Mo; O to 2 Mo"}, "after": {"eV_against_the_top_on_the_structures_mesh": -0.75, "parting_C3–H5_Å": 2.66, "bonded": "C to 4 Mo; C to 3 Mo; C to 2 Mo; H to 3 Mo; O to 2 Mo"}}, "at_the_top": {"bonds_to_the_slab_Å": {"C1–Mo(s)": [2.12, 2.15, 2.24, 2.31], "C2–Mo(s)": [2.32, 2.56, 2.63], "C3–Mo(s)": [2.18, 2.4], "H5–Mo(s)": [1.83], "O6–Mo(s)": [2.13, 2.2]}, "own_bonds_Å": {"C1–C2": 1.44, "C2–C3": 1.43, "C3–H4": 1.1, "C2–O6": 1.39}, "bader_charge_e": -2.08, "bader_charges_e": {"C1": -0.88, "C2": 0.36, "C3": -0.41, "H4": 0.06, "H5": -0.13, "O6": -1.08}, "work_function_eV": {"clean": 4.45, "with_it": 4.51}, "d_band_centre_of_the_bonded_atoms_when_clean_eV": -0.2, "largest_move_of_a_slab_atom_Å": 0.17, "wavenumbers_cm-1": "1071i 242 266 332 367 381 433 539 590 618 674 791 902 1029 1181 1269 1535 2974", "structure_Å": "C1 0.00 0.00 0.15; C2 -1.10 0.52 0.91; C3 -1.40 1.91 0.78; H4 -2.20 2.30 1.42; H5 0.07 2.35 0.86; O6 -1.98 -0.37 1.52; Mo(s) -1.41 0.84 -1.37; Mo(s) 0.65 -1.18 -1.48; Mo(s) 1.50 1.30 -0.68; Mo(s) -1.34 -1.88 0.05; Mo(s) -3.55 -0.02 0.12; Mo(s) -0.46 3.30 -0.61"}}, "run_times": ["a search for a fragment's poses with the learned potential PET-MAD (72 atoms): 252 s on 16 vCPUs (AMD EPYC).", "a search for a step's saddles with the learned potential PET-MAD (72 atoms): 430 s on 16 vCPUs (Intel Xeon).", "rev-vdW-DF2 search for a saddle and its ends in our DFT code, with the learned potential PET-MAD choosing the steps (72 atoms): 805 s on 16 vCPUs (AMD EPYC).", "rev-vdW-DF2 relaxation of a slab in our DFT code (66 atoms): 29 s on 16 vCPUs (AMD EPYC).", "rev-vdW-DF2 single point on a slab in our DFT code, with a search for lower electronic states, 3 runs (66 to 72 atoms): 16 to 449 s each on 16 vCPUs (AMD EPYC, Intel Xeon).", "r²SCAN+rVV10 single point on a slab in our DFT code, with a search for lower electronic states, 2 runs (66 to 72 atoms): 117 to 147 s each on 16 vCPUs (AMD EPYC).", "optB88-vdW single point on a slab in our DFT code, with a search for lower electronic states, 2 runs (66 to 72 atoms): 36 to 51 s each on 16 vCPUs (AMD EPYC).", "RPBE single point on a slab in our DFT code, with a search for lower electronic states, 2 runs (66 to 72 atoms): 34 to 57 s each on 16 vCPUs (AMD EPYC).", "searches for saddles and their ends with a learned potential, and not DFT (72 atoms): 23 s on one shared H100.", "rev-vdW-DF2 force constants of an adsorbate by finite differences in our DFT code (72 atoms): 818 s on 16 vCPUs (Intel Xeon)."]}